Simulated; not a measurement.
{"material": "amorphous Y₀.₈Si₀.₂O₁.₆ on InGaSb₂", "family": "amorphous insulators on silicon, germanium and other cubic channels", "design": {"channel": "InGaSb2", "host": "Y", "guest": "Si", "share": 0.2, "nitrogen": 0}, "what": "one periodic stack of amorphous Y₀.₈Si₀.₂O₁.₆ and InGaSb₂(001), with two interfaces", "formula": "Ga24In24Y52O116Sb40Si13", "method": "A stack is periodic, with two abrupt interfaces on InGaSb₂(001), and has no native oxide, interlayer, hydrogen or fixed charge. Both of the channel's faces end in Ga and In. The insulator has just enough extra anions to take the electrons of the faces' cut bonds. The channel is an unstrained, ordered cell of eight atoms, and not a random alloy. The insulator was melted and quenched between the faces by the learned potential PET-MAD, with every mass set to 25 u, under restraints that keep the channel whole, its back bonds free of anions, the anions apart and the film unpolarised. Then r²SCAN relaxed it for up to about eight steps at one k-point, with the channel's inner planes held, and lined up the two sides by the potentials at their atoms. The insulator's edges are medians over 6 cells of the glass alone, which PET-MAD quenched and r²SCAN relaxed. They are from PBE0 with 1/ε∞ of exact exchange, in one snapshot of PET-MAD's zero-point and 300 K vibrations. The channel's edges are HSE06's at r²SCAN's lattice, with the valence edge raised as spin–orbit coupling raises r²SCAN's. The code is our DFT code, but for the channel's lattice and spin–orbit shift and the glass's ε∞, which are VASP's.", "check_against_measurements": {"summary": "This method failed its check, against internal photoemission from one group on 12 channels and photoemission from seven groups on silicon. Between channels, a change in the insulator's conduction edge over the channel's valence edge was 0.68 eV off (root mean square), where 0.5 was allowed and predicting no change gives 0.70. A change of insulator was 0.69 eV off for electrons, against 0.64, and 0.87 for holes, against 0.92. Without silica, both were about twice as far off as predicting no change. Against internal photoemission, the conduction edges of insulators other than silica lay 0.5 eV too low on silicon, on average, and 0.5 eV too high on germanium. Barriers for holes were 0.7 eV too high on average, and Al₂O₃'s and HfO₂'s on silicon 0.9 to 2.3 eV too high. Nine of the alloy channels weren't compared, SiGe among them. The channel's gap, which the barrier for electrons subtracts, is unchecked, as are the density, the permittivity and the bonds.", "properties": {}}, "caveats": ["The potential feels no long-range field, and it sets where the ions near the interface end up, and so the interface's dipole. Melting eight pairs again in r²SCAN moved their mean barriers by up to 0.7 eV, and the standard errors leave that out.", "A stack has a gap if r²SCAN gives it over 0.3 eV at its one k-point. The others are averaged in, and the mean is unsound if they are the majority.", "By our own rule, a cell is partly crystallised if its cations' strongest Bragg peak is over half a perfect crystal's. Glassy ones have 0.15 to 0.4 of it, and some lie between.", "The hybrid's gaps of these glasses can miss those of real films by about 2 eV either way. Silica's is 9.9 eV against a measured 8.9 (Afanas'ev and Stesmans, 2000)."], "caution": "Some of these results are doubtful; see the notes after them.", "this_stack": {"electron_barrier_ev": 3.093, "hole_barrier_ev": 3.056, "r2scan_gap_at_one_k_point_ev": 0.846}, "mean_of_all_stacks": {"electron_barrier_ev": 3.152, "hole_barrier_ev": 2.999, "percent_with_a_gap": 100.0}, "partly_crystallised": false, "strongest_bragg_peak_of_the_cations": 0.186, "mean_atom_of_the_channel_faces": {"bonds_to_insulator_anions": 2.125, "bonds_to_insulator_cations": 0.125, "bonds_along_the_face": 0.0, "share_with_under_four_bonds": 0.125}, "largest_force_left_ev_angstrom": 0.3, "quench_ps": 13.8, "structure_from_learned_potential": {"lattice_angstrom": [[12.697, 0.0, 0.0], [0.0, 12.697, 0.0], [0.0, 0.0, 34.624]], "sites_fractional": [["Ga", 0.0121, 0.0004, 0.4505], ["In", 0.2045, 0.2024, 0.4331], ["Ga", 0.9871, 0.4911, 0.4586], ["In", 0.2425, 0.7728, 0.47], ["Ga", 0.4571, 0.9545, 0.4677], ["In", 0.7734, 0.2885, 0.4523], ["Ga", 0.4382, 0.5242, 0.4767], ["In", 0.8224, 0.8018, 0.4703], ["Sb", 0.1078, 0.3822, 0.4081], ["Sb", 0.3942, 0.1106, 0.4136], ["Sb", 0.1218, 0.8653, 0.4097], ["Sb", 0.3666, 0.6363, 0.418], ["Sb", 0.5982, 0.3876, 0.4198], ["Sb", 0.88, 0.1261, 0.4123], ["Sb", 0.6272, 0.8748, 0.4257], ["Sb", 0.8834, 0.6353, 0.4167], ["Ga", 0.9944, 0.2469, 0.3651], ["In", 0.2521, 0.9982, 0.3658], ["Ga", 0.9991, 0.7454, 0.3662], ["In", 0.2566, 0.5044, 0.3672], ["Ga", 0.509, 0.255, 0.3687], ["In", 0.7423, 0.9959, 0.3693], ["Ga", 0.5062, 0.7481, 0.373], ["In", 0.7421, 0.4969, 0.3703], ["Sb", 0.1164, 0.125, 0.3209], ["Sb", 0.3836, 0.375, 0.3209], ["Sb", 0.1164, 0.625, 0.3209], ["Sb", 0.3836, 0.875, 0.3209], ["Sb", 0.6164, 0.125, 0.3209], ["Sb", 0.8836, 0.375, 0.3209], ["Sb", 0.6164, 0.625, 0.3209], ["Sb", 0.8836, 0.875, 0.3209], ["Ga", 0.0, 0.0, 0.275], ["In", 0.25, 0.25, 0.275], ["Ga", 0.0, 0.5, 0.275], ["In", 0.25, 0.75, 0.275], ["Ga", 0.5, 0.0, 0.275], ["In", 0.75, 0.25, 0.275], ["Ga", 0.5, 0.5, 0.275], ["In", 0.75, 0.75, 0.275], ["Sb", 0.1164, 0.375, 0.2292], ["Sb", 0.3836, 0.125, 0.2292], ["Sb", 0.1164, 0.875, 0.2292], ["Sb", 0.3836, 0.625, 0.2292], ["Sb", 0.6164, 0.375, 0.2292], ["Sb", 0.8836, 0.125, 0.2292], ["Sb", 0.6164, 0.875, 0.2292], ["Sb", 0.8836, 0.625, 0.2292], ["Ga", 0.0, 0.25, 0.1834], ["In", 0.25, 0.0, 0.1834], ["Ga", 0.0, 0.75, 0.1834], ["In", 0.25, 0.5, 0.1834], ["Ga", 0.5, 0.25, 0.1834], ["In", 0.75, 0.0, 0.1834], ["Ga", 0.5, 0.75, 0.1834], ["In", 0.75, 0.5, 0.1834], ["Sb", 0.1164, 0.125, 0.1375], ["Sb", 0.3836, 0.375, 0.1375], ["Sb", 0.1164, 0.625, 0.1375], ["Sb", 0.3836, 0.875, 0.1375], ["Sb", 0.6164, 0.125, 0.1375], ["Sb", 0.8836, 0.375, 0.1375], ["Sb", 0.6164, 0.625, 0.1375], ["Sb", 0.8836, 0.875, 0.1375], ["Ga", 0.0032, 0.9993, 0.0919], ["In", 0.256, 0.2443, 0.0874], ["Ga", 0.008, 0.4931, 0.091], ["In", 0.2468, 0.7538, 0.0882], ["Ga", 0.4947, 0.0043, 0.0898], ["In", 0.7465, 0.2522, 0.0905], ["Ga", 0.498, 0.5002, 0.0951], ["In", 0.7569, 0.7424, 0.0917], ["Sb", 0.1359, 0.3881, 0.0409], ["Sb", 0.3765, 0.1126, 0.0351], ["Sb", 0.1129, 0.8842, 0.0399], ["Sb", 0.3908, 0.618, 0.0465], ["Sb", 0.5969, 0.3736, 0.0482], ["Sb", 0.8925, 0.1319, 0.048], ["Sb", 0.6227, 0.8751, 0.0494], ["Sb", 0.8804, 0.6054, 0.0447], ["Ga", 0.0119, 0.2611, 0.0016], ["In", 0.1959, 0.0407, 0.9808], ["Ga", 0.9842, 0.7432, 0.0025], ["In", 0.311, 0.476, 0.99], ["Ga", 0.4866, 0.2606, 0.994], ["In", 0.7976, 0.9615, 0.0105], ["Ga", 0.5244, 0.7356, 0.0058], ["In", 0.7011, 0.5214, 0.0039], ["O", 0.7277, 0.4406, 0.9543], ["Y", 0.3735, 0.9145, 0.9361], ["Y", 0.9989, 0.68, 0.6732], ["O", 0.6871, 0.9896, 0.6382], ["O", 0.0192, 0.3052, 0.7746], ["O", 0.134, 0.2637, 0.8993], ["Y", 0.6181, 0.6956, 0.5417], ["O", 0.0884, 0.2696, 0.5423], ["Y", 0.71, 0.598, 0.8608], ["Y", 0.9283, 0.4582, 0.7441], ["Y", 0.2368, 0.3604, 0.5465], ["O", 0.5966, 0.2371, 0.9612], ["O", 0.5696, 0.0647, 0.8446], ["Y", 0.8951, 0.7049, 0.772], ["O", 0.4912, 0.8279, 0.8109], ["O", 0.4656, 0.9759, 0.6779], ["O", 0.4354, 0.2204, 0.7683], ["O", 0.7231, 0.9179, 0.8266], ["O", 0.7144, 0.5847, 0.579], ["O", 0.0235, 0.0351, 0.8854], ["Y", 0.3479, 0.3866, 0.7303], ["O", 0.2143, 0.397, 0.6902], ["O", 0.1596, 0.1195, 0.6492], ["O", 0.759, 0.6827, 0.8092], ["Y", 0.1885, 0.0346, 0.8689], ["O", 0.1651, 0.6853, 0.8626], ["Y", 0.4607, 0.1402, 0.5593], ["O", 0.1698, 0.5206, 0.5675], ["O", 0.1284, 0.0655, 0.8097], ["O", 0.3599, 0.5843, 0.642], ["O", 0.3394, 0.7873, 0.6978], ["Y", 0.8178, 0.2272, 0.7101], ["O", 0.2277, 0.3159, 0.7723], ["O", 0.8049, 0.093, 0.8972], ["Si", 0.222, 0.8061, 0.6809], ["O", 0.031, 0.5384, 0.6434], ["Y", 0.6861, 0.635, 0.6433], ["O", 0.6938, 0.7845, 0.6074], ["O", 0.8979, 0.2555, 0.5893], ["O", 0.0558, 0.7576, 0.7993], ["Y", 0.0062, 0.129, 0.7715], ["O", 0.3786, 0.3376, 0.9674], ["O", 0.5475, 0.2799, 0.5256], ["O", 0.802, 0.8365, 0.7489], ["Y", 0.4307, 0.88, 0.7426], ["O", 0.1578, 0.1095, 0.733], ["O", 0.9504, 0.3499, 0.6949], ["Y", 0.2761, 0.1416, 0.7826], ["O", 0.5266, 0.3565, 0.6115], ["Y", 0.938, 0.3412, 0.5334], ["Y", 0.9814, 0.175, 0.9218], ["O", 0.3976, 0.8103, 0.8877], ["Y", 0.1103, 0.2595, 0.6901], ["Y", 0.83, 0.8812, 0.631], ["Si", 0.8649, 0.9369, 0.7309], ["Si", 0.0692, 0.3573, 0.8774], ["O", 0.7484, 0.4513, 0.6319], ["O", 0.4757, 0.235, 0.9003], ["O", 0.5857, 0.5381, 0.8163], ["O", 0.5988, 0.5414, 0.6882], ["O", 0.9218, 0.0226, 0.9547], ["Y", 0.9382, 0.3981, 0.6346], ["O", 0.4464, 0.3918, 0.8409], ["O", 0.2082, 0.6423, 0.5039], ["O", 0.4056, 0.6041, 0.8521], ["Y", 0.679, 0.4996, 0.7578], ["O", 0.9276, 0.8381, 0.5834], ["Y", 0.461, 0.6636, 0.915], ["O", 0.309, 0.2029, 0.5425], ["O", 0.3992, 0.8258, 0.4814], ["O", 0.3166, 0.9802, 0.7696], ["O", 0.2686, 0.7602, 0.7747], ["O", 0.0606, 0.467, 0.9027], ["O", 0.0515, 0.7117, 0.9552], ["Si", 0.6672, 0.2621, 0.5402], ["O", 0.1919, 0.8732, 0.8395], ["O", 0.2923, 0.0846, 0.9304], ["Y", 0.8791, 0.6783, 0.5719], ["O", 0.8804, 0.4732, 0.573], ["Y", 0.8813, 0.9754, 0.8489], ["O", 0.1817, 0.9171, 0.9342], ["O", 0.1203, 0.0938, 0.4674], ["O", 0.6025, 0.1988, 0.7182], ["O", 0.0117, 0.63, 0.731], ["Y", 0.5619, 0.8939, 0.8637], ["Y", 0.202, 0.4947, 0.6372], ["O", 0.3133, 0.157, 0.8482], ["Y", 0.4503, 0.6375, 0.6992], ["O", 0.9367, 0.3122, 0.9599], ["O", 0.55, 0.5618, 0.5073], ["O", 0.9469, 0.3126, 0.8754], ["O", 0.9493, 0.9106, 0.4877], ["O", 0.402, 0.1896, 0.6209], ["Y", 0.6151, 0.3679, 0.9138], ["Si", 0.1224, 0.3725, 0.7892], ["O", 0.7453, 0.3783, 0.7192], ["O", 0.6304, 0.6602, 0.9787], ["Y", 0.6791, 0.0617, 0.7952], ["O", 0.1341, 0.8491, 0.7133], ["O", 0.5898, 0.9625, 0.7521], ["Y", 0.0533, 0.1638, 0.5976], ["O", 0.9678, 0.958, 0.7589], ["O", 0.5357, 0.3839, 0.7424], ["O", 0.1023, 0.0328, 0.5593], ["O", 0.3222, 0.3795, 0.6035], ["O", 0.8131, 0.4244, 0.792], ["Y", 0.3426, 0.753, 0.8304], ["O", 0.1748, 0.6871, 0.6723], ["O", 0.8954, 0.3856, 0.473], ["O", 0.783, 0.7282, 0.5215], ["O", 0.336, 0.5523, 0.7354], ["Y", 0.8737, 0.4534, 0.9226], ["O", 0.5171, 0.7172, 0.6435], ["O", 0.0913, 0.1624, 0.9731], ["Y", 0.1843, 0.6323, 0.7466], ["Si", 0.4266, 0.6614, 0.6139], ["Si", 0.815, 0.0021, 0.9299], ["O", 0.9119, 0.8961, 0.689], ["O", 0.125, 0.3773, 0.8363], ["Si", 0.1202, 0.5913, 0.532], ["O", 0.8237, 0.624, 0.9119], ["O", 0.9705, 0.1425, 0.7078], ["O", 0.0399, 0.6856, 0.546], ["O", 0.769, 0.25, 0.5124], ["O", 0.2107, 0.8863, 0.5175], ["O", 0.7133, 0.9976, 0.9574], ["O", 0.8715, 0.8239, 0.9815], ["Y", 0.6091, 0.12, 0.9135], ["Y", 0.3285, 0.0384, 0.6438], ["O", 0.3019, 0.5709, 0.9395], ["O", 0.8297, 0.8917, 0.9061], ["O", 0.6892, 0.3829, 0.5602], ["Y", 0.2203, 0.0716, 0.5184], ["O", 0.0864, 0.3196, 0.6294], ["Si", 0.5524, 0.2617, 0.7547], ["O", 0.6553, 0.1622, 0.5691], ["O", 0.6221, 0.737, 0.8933], ["O", 0.4106, 0.0247, 0.5122], ["Y", 0.5025, 0.4424, 0.5542], ["Si", 0.0984, 0.7807, 0.8429], ["O", 0.3634, 0.7566, 0.5946], ["Y", 0.0456, 0.8774, 0.5416], ["Si", 0.4905, 0.5081, 0.8461], ["Y", 0.7468, 0.7491, 0.9387], ["O", 0.853, 0.694, 0.6403], ["O", 0.1048, 0.4899, 0.7728], ["O", 0.2123, 0.9029, 0.6502], ["Y", 0.375, 0.8641, 0.5463], ["O", 0.4276, 0.3393, 0.6748], ["O", 0.8491, 0.1215, 0.8111], ["O", 0.3688, 0.4382, 0.512], ["O", 0.6618, 0.252, 0.8716], ["O", 0.8123, 0.5898, 0.7367], ["O", 0.7845, 0.0393, 0.7284], ["Y", 0.1478, 0.6105, 0.9177], ["O", 0.5401, 0.7373, 0.7375], ["O", 0.55, 0.5192, 0.8902], ["Y", 0.0632, 0.0075, 0.6822], ["O", 0.7616, 0.4354, 0.8765], ["O", 0.4124, 0.9889, 0.5921], ["O", 0.5422, 0.84, 0.5536], ["O", 0.0491, 0.4997, 0.5078], ["Y", 0.7844, 0.1355, 0.6116], ["O", 0.9297, 0.0467, 0.6264], ["Si", 0.7566, 0.466, 0.5856], ["Y", 0.4902, 0.2226, 0.8383], ["Y", 0.0153, 0.8779, 0.9291], ["Y", 0.1613, 0.9073, 0.773], ["Y", 0.6489, 0.7976, 0.7798], ["Y", 0.6171, 0.0398, 0.6954], ["Y", 0.6165, 0.3692, 0.6742], ["Si", 0.4133, 0.3162, 0.6288], ["O", 0.7338, 0.2255, 0.6583], ["Y", 0.314, 0.2415, 0.9115], ["O", 0.0003, 0.8248, 0.8679], ["O", 0.5161, 0.9786, 0.9164], ["O", 0.4999, 0.5988, 0.5828], ["O", 0.4412, 0.777, 0.9653], ["Y", 0.5518, 0.879, 0.6162], ["O", 0.6309, 0.2402, 0.7916], ["Y", 0.7956, 0.3032, 0.8357]]}, "structure_after_r2scan": {"lattice_angstrom": [[12.697, 0.0, 0.0], [0.0, 12.697, 0.0], [0.0, 0.0, 34.624]], "sites_fractional": [["Ga", 0.0024, 0.0064, 0.4508], ["In", 0.2045, 0.2062, 0.4362], ["Ga", 0.9914, 0.4903, 0.4579], ["In", 0.2333, 0.787, 0.4698], ["Ga", 0.4491, 0.9673, 0.4667], ["In", 0.7672, 0.3001, 0.4511], ["Ga", 0.3859, 0.5597, 0.4877], ["In", 0.8171, 0.8032, 0.4716], ["Sb", 0.1078, 0.3806, 0.4074], ["Sb", 0.3926, 0.1184, 0.4127], ["Sb", 0.1131, 0.8732, 0.4092], ["Sb", 0.3582, 0.644, 0.4182], ["Sb", 0.5964, 0.3951, 0.4165], ["Sb", 0.8738, 0.1337, 0.4129], ["Sb", 0.6243, 0.8779, 0.427], ["Sb", 0.8859, 0.6386, 0.4179], ["Ga", 0.9933, 0.246, 0.3648], ["In", 0.2524, 0.9993, 0.3661], ["Ga", 0.9981, 0.7454, 0.3659], ["In", 0.2574, 0.5051, 0.3675], ["Ga", 0.5125, 0.2585, 0.367], ["In", 0.7414, 0.9955, 0.37], ["Ga", 0.5063, 0.7484, 0.3739], ["In", 0.747, 0.5008, 0.3699], ["Sb", 0.1164, 0.125, 0.3209], ["Sb", 0.3836, 0.375, 0.3209], ["Sb", 0.1164, 0.625, 0.3209], ["Sb", 0.3836, 0.875, 0.3209], ["Sb", 0.6164, 0.125, 0.3209], ["Sb", 0.8836, 0.375, 0.3209], ["Sb", 0.6164, 0.625, 0.3209], ["Sb", 0.8836, 0.875, 0.3209], ["Ga", 0.0, 0.0, 0.275], ["In", 0.25, 0.25, 0.275], ["Ga", 0.0, 0.5, 0.275], ["In", 0.25, 0.75, 0.275], ["Ga", 0.5, 0.0, 0.275], ["In", 0.75, 0.25, 0.275], ["Ga", 0.5, 0.5, 0.275], ["In", 0.75, 0.75, 0.275], ["Sb", 0.1164, 0.375, 0.2292], ["Sb", 0.3836, 0.125, 0.2292], ["Sb", 0.1164, 0.875, 0.2292], ["Sb", 0.3836, 0.625, 0.2292], ["Sb", 0.6164, 0.375, 0.2292], ["Sb", 0.8836, 0.125, 0.2292], ["Sb", 0.6164, 0.875, 0.2292], ["Sb", 0.8836, 0.625, 0.2292], ["Ga", 0.0, 0.25, 0.1834], ["In", 0.25, 0.0, 0.1834], ["Ga", 0.0, 0.75, 0.1834], ["In", 0.25, 0.5, 0.1834], ["Ga", 0.5, 0.25, 0.1834], ["In", 0.75, 0.0, 0.1834], ["Ga", 0.5, 0.75, 0.1834], ["In", 0.75, 0.5, 0.1834], ["Sb", 0.1164, 0.125, 0.1375], ["Sb", 0.3836, 0.375, 0.1375], ["Sb", 0.1164, 0.625, 0.1375], ["Sb", 0.3836, 0.875, 0.1375], ["Sb", 0.6164, 0.125, 0.1375], ["Sb", 0.8836, 0.375, 0.1375], ["Sb", 0.6164, 0.625, 0.1375], ["Sb", 0.8836, 0.875, 0.1375], ["Ga", 0.0015, 0.0016, 0.0914], ["In", 0.2541, 0.2467, 0.0869], ["Ga", 0.0057, 0.4959, 0.0904], ["In", 0.2446, 0.7565, 0.088], ["Ga", 0.4934, 0.0064, 0.0893], ["In", 0.7451, 0.2533, 0.0904], ["Ga", 0.4965, 0.5016, 0.0946], ["In", 0.7537, 0.7457, 0.0917], ["Sb", 0.1339, 0.3924, 0.04], ["Sb", 0.3754, 0.1157, 0.0346], ["Sb", 0.1115, 0.8865, 0.039], ["Sb", 0.3899, 0.6223, 0.0464], ["Sb", 0.5975, 0.3769, 0.0475], ["Sb", 0.8913, 0.1353, 0.0473], ["Sb", 0.6226, 0.8797, 0.0484], ["Sb", 0.8792, 0.6108, 0.0441], ["Ga", 0.0084, 0.2657, 0.0006], ["In", 0.1889, 0.0448, 0.9803], ["Ga", 0.982, 0.7486, 0.0009], ["In", 0.307, 0.4829, 0.99], ["Ga", 0.4839, 0.2677, 0.9937], ["In", 0.7967, 0.9672, 0.0086], ["Ga", 0.5225, 0.7403, 0.0051], ["In", 0.7007, 0.5273, 0.0034], ["O", 0.7246, 0.4478, 0.9535], ["Y", 0.3704, 0.9231, 0.9365], ["Y", 0.9928, 0.6993, 0.671], ["O", 0.6745, 0.9984, 0.6372], ["O", 0.9814, 0.3101, 0.7766], ["O", 0.1284, 0.2659, 0.8978], ["Y", 0.6167, 0.7136, 0.5464], ["O", 0.0692, 0.2677, 0.5419], ["Y", 0.7103, 0.6067, 0.8588], ["Y", 0.9071, 0.4702, 0.7425], ["Y", 0.2143, 0.3644, 0.5507], ["O", 0.5919, 0.247, 0.9599], ["O", 0.5624, 0.0763, 0.8453], ["Y", 0.8861, 0.7209, 0.7692], ["O", 0.489, 0.8407, 0.8118], ["O", 0.4576, 0.9903, 0.6769], ["O", 0.4119, 0.2407, 0.769], ["O", 0.7147, 0.9295, 0.8257], ["O", 0.7179, 0.5971, 0.5802], ["O", 0.0146, 0.0391, 0.8852], ["Y", 0.3253, 0.3969, 0.7295], ["O", 0.2004, 0.4189, 0.6864], ["O", 0.1488, 0.1316, 0.6494], ["O", 0.7595, 0.7028, 0.81], ["Y", 0.1806, 0.0413, 0.87], ["O", 0.158, 0.6924, 0.8626], ["Y", 0.4466, 0.1527, 0.558], ["O", 0.1659, 0.5348, 0.5683], ["O", 0.1185, 0.0765, 0.8116], ["O", 0.3586, 0.5985, 0.6447], ["O", 0.3295, 0.793, 0.6983], ["Y", 0.8215, 0.2371, 0.7086], ["O", 0.1866, 0.3038, 0.7626], ["O", 0.7976, 0.1003, 0.8965], ["Si", 0.2149, 0.8106, 0.6794], ["O", 0.0176, 0.5611, 0.6363], ["Y", 0.6735, 0.6446, 0.6435], ["O", 0.6803, 0.7939, 0.6059], ["O", 0.8804, 0.2643, 0.59], ["O", 0.0542, 0.754, 0.7974], ["Y", 0.9971, 0.1311, 0.772], ["O", 0.3725, 0.3424, 0.9682], ["O", 0.5268, 0.3011, 0.5267], ["O", 0.7853, 0.8459, 0.7436], ["Y", 0.4274, 0.8949, 0.7403], ["O", 0.1473, 0.067, 0.7363], ["O", 0.9436, 0.3638, 0.6913], ["Y", 0.2659, 0.1447, 0.7845], ["O", 0.5198, 0.368, 0.6149], ["Y", 0.9205, 0.3393, 0.533], ["Y", 0.9727, 0.1801, 0.9209], ["O", 0.3942, 0.8216, 0.8877], ["Y", 0.1011, 0.2795, 0.6843], ["Y", 0.8206, 0.8902, 0.6298], ["Si", 0.853, 0.9481, 0.7301], ["Si", 0.0641, 0.3586, 0.8753], ["O", 0.7436, 0.4545, 0.6316], ["O", 0.4686, 0.249, 0.8997], ["O", 0.5789, 0.5584, 0.8149], ["O", 0.5901, 0.549, 0.6901], ["O", 0.9139, 0.0272, 0.954], ["Y", 0.933, 0.4146, 0.6313], ["O", 0.4433, 0.406, 0.838], ["O", 0.2241, 0.6503, 0.5055], ["O", 0.3999, 0.6173, 0.8519], ["Y", 0.6643, 0.5096, 0.7578], ["O", 0.9372, 0.8321, 0.5892], ["Y", 0.4592, 0.6738, 0.9138], ["O", 0.2922, 0.2112, 0.5428], ["O", 0.3892, 0.8399, 0.4795], ["O", 0.3173, 0.986, 0.7742], ["O", 0.2633, 0.7678, 0.7748], ["O", 0.0599, 0.4702, 0.8993], ["O", 0.0473, 0.7171, 0.9533], ["Si", 0.6474, 0.281, 0.5397], ["O", 0.182, 0.8806, 0.8384], ["O", 0.2888, 0.0914, 0.9314], ["Y", 0.884, 0.6766, 0.5739], ["O", 0.8713, 0.4767, 0.5705], ["Y", 0.8735, 0.9818, 0.8469], ["O", 0.173, 0.9272, 0.9322], ["O", 0.1156, 0.0946, 0.4675], ["O", 0.57, 0.2145, 0.7159], ["O", 0.9999, 0.6371, 0.7278], ["Y", 0.5589, 0.9046, 0.8642], ["Y", 0.1962, 0.5268, 0.6357], ["O", 0.3065, 0.1642, 0.8482], ["Y", 0.44, 0.6444, 0.7037], ["O", 0.9331, 0.3185, 0.9592], ["O", 0.5037, 0.5958, 0.5158], ["O", 0.9409, 0.317, 0.8748], ["O", 0.9418, 0.9151, 0.488], ["O", 0.3914, 0.203, 0.6199], ["Y", 0.6114, 0.3785, 0.9122], ["Si", 0.0936, 0.3691, 0.786], ["O", 0.7415, 0.3838, 0.7207], ["O", 0.6269, 0.664, 0.9777], ["Y", 0.6701, 0.0744, 0.7951], ["O", 0.1217, 0.8355, 0.7126], ["O", 0.5839, 0.9771, 0.7507], ["Y", 0.0328, 0.1651, 0.5973], ["O", 0.9482, 0.9598, 0.7626], ["O", 0.5205, 0.3988, 0.7424], ["O", 0.0884, 0.0362, 0.5605], ["O", 0.3202, 0.3967, 0.603], ["O", 0.7961, 0.4445, 0.7937], ["Y", 0.3402, 0.7683, 0.8296], ["O", 0.1685, 0.7015, 0.6606], ["O", 0.8921, 0.3923, 0.4729], ["O", 0.7843, 0.7369, 0.5244], ["O", 0.316, 0.5612, 0.7375], ["Y", 0.8702, 0.4599, 0.9218], ["O", 0.5125, 0.7362, 0.6504], ["O", 0.0854, 0.1668, 0.9717], ["Y", 0.1651, 0.6417, 0.752], ["Si", 0.432, 0.6755, 0.6192], ["Si", 0.8074, 0.0083, 0.9287], ["O", 0.9062, 0.9152, 0.6883], ["O", 0.1154, 0.3697, 0.8325], ["Si", 0.1252, 0.5988, 0.5301], ["O", 0.8206, 0.6304, 0.9114], ["O", 0.977, 0.1564, 0.7078], ["O", 0.0387, 0.6909, 0.54], ["O", 0.7487, 0.2669, 0.5113], ["O", 0.2022, 0.8916, 0.5191], ["O", 0.7069, 0.0037, 0.9567], ["O", 0.8686, 0.8286, 0.9803], ["Y", 0.604, 0.1306, 0.912], ["Y", 0.3205, 0.0523, 0.6433], ["O", 0.2989, 0.5759, 0.9394], ["O", 0.8225, 0.8984, 0.9046], ["O", 0.6724, 0.3995, 0.56], ["Y", 0.2071, 0.0763, 0.5204], ["O", 0.0769, 0.3291, 0.6244], ["Si", 0.5304, 0.275, 0.7542], ["O", 0.6365, 0.1783, 0.5674], ["O", 0.6193, 0.7452, 0.8925], ["O", 0.3996, 0.0359, 0.5113], ["Y", 0.4788, 0.4589, 0.559], ["Si", 0.0917, 0.7854, 0.8414], ["O", 0.3749, 0.7671, 0.5953], ["Y", 0.0371, 0.8803, 0.5422], ["Si", 0.4856, 0.5224, 0.8448], ["Y", 0.7426, 0.7543, 0.938], ["O", 0.8388, 0.7063, 0.6431], ["O", 0.0837, 0.4886, 0.771], ["O", 0.2073, 0.9183, 0.6538], ["Y", 0.3718, 0.8733, 0.5453], ["O", 0.4095, 0.3481, 0.676], ["O", 0.8405, 0.1291, 0.8104], ["O", 0.3415, 0.4495, 0.5181], ["O", 0.6568, 0.2623, 0.8699], ["O", 0.7972, 0.603, 0.7376], ["O", 0.7796, 0.0558, 0.7278], ["Y", 0.145, 0.614, 0.9169], ["O", 0.5279, 0.7496, 0.7394], ["O", 0.547, 0.5297, 0.8884], ["Y", 0.0659, 0.0123, 0.6848], ["O", 0.7581, 0.4435, 0.8762], ["O", 0.3979, 0.0007, 0.5909], ["O", 0.5389, 0.86, 0.5524], ["O", 0.0639, 0.5026, 0.5052], ["Y", 0.7625, 0.1459, 0.6105], ["O", 0.9043, 0.0533, 0.6197], ["Si", 0.748, 0.475, 0.5855], ["Y", 0.4797, 0.234, 0.8381], ["Y", 0.0074, 0.8834, 0.9266], ["Y", 0.1588, 0.9143, 0.7717], ["Y", 0.6416, 0.8091, 0.78], ["Y", 0.6107, 0.0602, 0.6939], ["Y", 0.6053, 0.3758, 0.6765], ["Si", 0.4041, 0.3284, 0.6298], ["O", 0.7158, 0.2189, 0.6623], ["Y", 0.3078, 0.248, 0.913], ["O", 0.9909, 0.8306, 0.8646], ["O", 0.5109, 0.9893, 0.9168], ["O", 0.5167, 0.6082, 0.5936], ["O", 0.4398, 0.784, 0.9648], ["Y", 0.5405, 0.8926, 0.6167], ["O", 0.6117, 0.2474, 0.7895], ["Y", 0.7922, 0.3146, 0.8342]]}, "definitions": "The barrier for holes is the channel's valence edge less the insulator's, and that for electrons is the insulator's conduction edge less the channel's. By our own rule, the glass's valence edge passes over one filled level for every 20 anions, which in oxides usually puts it 0.2 to 0.7 eV under the highest, and with nitrogen can put it further. Its conduction edge passes over up to as many empty levels that are spread over fewer than ten atoms.", "notes_on_the_results": {"caveats": ["The channel has next to no gap in this calculation, and any that the real one has would lower the barrier for electrons."]}, "run_times": ["r²SCAN and HSE06 on the channel's crystal in our DFT code (8 atoms): 296 s on 16 vCPUs (Intel Xeon).", "melt, quench and vibrations of the glass with PET-MAD, 6 runs (104 atoms): 2,905 to 3,006 s each on 4 vCPUs (AMD EPYC).", "r²SCAN relaxation of the glass in our DFT code, 6 runs (104 atoms): 149 to 583 s each on 16 vCPUs (AMD EPYC, Intel Xeon).", "levels of the glass in our DFT code, once with HSE06 and twice with dielectric-dependent PBE0, 6 runs (104 atoms): 224 to 432 s each on 16 vCPUs (AMD EPYC, Intel Xeon).", "melt and quench of the insulator on the channel with PET-MAD, 10 runs (269 atoms): 813 to 1,860 s each on 16 vCPUs (AMD EPYC).", "r²SCAN relaxation of the stack in our DFT code, 10 runs (269 atoms): 345 to 575 s each on 16 vCPUs (AMD EPYC, Intel Xeon)."]}